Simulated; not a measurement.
{"formula": "CuAuTe", "space_group": "C2/m", "property": "Bader charges", "method": {"name": "r²SCAN+rVV10, with Bader's analysis of the density", "program": "our DFT code", "known_error": "In our tests on over 100 crystals, our DFT code's and VASP's mean charges of an element differed by 0.01 e in the median, and by about 0.3 e at most, in perchlorates, where our DFT code's match a calculation with all the electrons."}, "notes": ["A Bader charge is not an oxidation state: in a salt it's usually smaller, and in an alloy it also counts how the atoms share the space.", "Our own script averages the atoms' charges, and gives any maximum of the density on a bond between two like atoms of a non-metal or metalloid to those atoms.", "Electrons between the atoms, as in an electride, count as an atom's unless the density has a maximum there.", "The values leave out spin–orbit coupling."], "caution": "The crystal's structure or ground state is in some doubt; see the notes after the results.", "structure": {"cell": {"a": 8.963, "b": 3.721, "c": 8.022, "beta": 106.08}, "sites": [["Cu", "4i", 0.1322, 0, 0.115], ["Au", "4i", 0.4343, 0, 0.1418], ["Te", "4i", 0.1974, 0, 0.6839]], "relaxed_in": "r²SCAN+rVV10", "starting_structure": "a calculated one from the Alexandria database"}, "values": {"mean_charges_e": {"Cu": 0.32, "Au": -0.31, "Te": 0.0}, "mean_basin_volumes_Å3": {"Cu": 12.1, "Au": 21.0, "Te": 31.2}}, "ground_state": {"method": "r²SCAN+rVV10", "program": "our DFT code", "energy_above_hull_meV_per_atom": 95, "magnetic_order": "none"}, "notes_on_the_results": {"notes": ["The remaining notes are on the crystal's structure and ground state.", "Started from a learned potential's guess instead, DFT relaxes the crystal into another form, with space group C2/m and 20.78 Å³ per atom, which is 7 meV per atom lower, and which the energy above the hull doesn't count."]}, "run_times": {"this_property": ["Our DFT code, r²SCAN+rVV10 single point with Bader charges (6 atoms, 768 k-points): 11 s on 16 vCPUs (AMD EPYC)."]}}